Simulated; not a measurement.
{"formula": "ZrSeS", "space_group": "P3m1", "property": "relaxed structure and ground state", "method": {"name": "LDA", "program": "dft", "in_general": "The crystal is relaxed with density functional theory in a plane-wave PAW code, using LDA, the local density approximation, with spin. DFT starts from a learned potential's guess (PET-MAD or PET-OMat) where that lies near the starting structure, and from the starting structure too where the guess goes far. A few collinear magnetic orders are tried wherever a moment survives, and the relaxation keeps the starting symmetry unless such an order lowers it. All this is at 0 K, for perfectly ordered crystals, without zero-point energy, spin–orbit coupling, a Hubbard U or long-range dispersion forces.", "caveats": ["Its PAW files were made for PBE, and in tests two programs' LDA formation energies typically differed by 0.01 eV per atom, and by 0.02 in oxides.", "Real crystals have S and Se mixed at random. This is an ordered model, with S on one side of each layer and Se on the other."]}, "structure": {"cell": {"a": 3.646, "c": 5.817}, "sites": [["Zr", "1a", 0, 0, 0], ["Se", "1b", "1/3", "2/3", 0.2804], ["S", "1c", "2/3", "1/3", 0.7597]], "relaxed_in": "LDA", "starting_structure": "a calculated one from the Materials Project", "before_relaxation": {"space_group": "P3m1", "cell": {"a": 3.75, "c": 6.235}, "sites": [["Zr", "1a", 0, 0, 0], ["Se", "1b", "1/3", "2/3", 0.2591], ["S", "1c", "2/3", "1/3", 0.7784]]}}, "values": {"volume_Å3_per_atom": 22.32, "density_g_per_cm3": 5.02, "formation_energy_eV_per_atom": -1.476, "band_gap_eV": 0.25, "least_direct_gap_eV": 1.11, "magnetic_order": "none"}, "notes_on_the_results": {"notes": ["Relaxed ZrSeS: space group P3m1, 3 atoms in the primitive cell, 22.32 Å³ per atom, 5.02 g/cm³", "Neighbours: Zr has 3 S at 2.53 Å and 3 Se at 2.66 Å [ZrS₃Se₃ octahedron]. Se has 3 Zr at 2.66 Å. S has 3 Zr at 2.53 Å. The shortest Zr–Zr distance is 3.65 Å.", "The strongest bonds, judged by their lengths, form layers, and the shortest contact between those is Se–S at 3.49 Å.", "Formation energy: −1.476 eV per atom, from ω-Zr (space group P6/mmm; LDA puts this form 15 meV per atom lower than hcp Zr), trigonal Se (space group P3_121) and orthorhombic S₈ (space group Fddd).", "Magnetism: no moments survive from a start with parallel spins.", "Band gap (LDA): 0.25 eV, indirect, from Γ to L. The least direct gap is 1.11 eV, at Γ."]}, "run_times": {"this_calculation": ["LDA single point, 4 runs (3 atoms): from 3 s (240 k-points, spin-polarised, light settings) to 5 s (144 k-points, spin-polarised) on 4 vCPUs (AMD EPYC), summing to 15 s.", "LDA relaxation, 2 runs (3 atoms): 7 s (288 k-points, 7 steps) and 8 s (700 k-points, 4 steps) on 4 vCPUs (AMD EPYC).", "LDA single point with band energies, 2 runs (3 atoms, 450 k-points): 4 s (bands at 28 k-points) and 7 s (bands at 238 k-points) on 4 vCPUs (AMD EPYC).", "Together these used 2.7 vCPU-minutes."]}}